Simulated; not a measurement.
{"formula": "CuAlAt4", "space_group": "I-4", "property": "refractive index and optical absorption", "method": {"name": "r²SCAN with spin–orbit coupling, by independent particles, with the shift that would give HSE06's gap without the coupling, and without excitons, local fields or phonons", "program": "dft", "known_error": "In our tests it missed 15 measured gaps of compounds of Tl, Pb or Bi by 0.4 eV on average, mostly too low, and eight refractive indices were 4% too high."}, "notes": ["Each transition is smeared by 0.1 eV, which limits how well an onset is placed.", "The remaining notes are on the crystal's structure and ground state.", "Nearly all the compounds of At from which the hull is built are copies of like elements' compounds, so a missing competing phase is likelier than usual.", "Spin–orbit coupling, left out unless a result names it, is strong in At. In our r²SCAN tests it raised four astatides' formation energies by 0.2 eV per At atom, lowered KAtF₄'s by as much, and narrowed the astatides' gaps by up to 0.9 eV.", "The gap in r²SCAN+rVV10 is typically 20 to 30% too narrow, by our tests.", "With spin–orbit coupling a gap in r²SCAN+rVV10 is usually too narrow, so it needn't be nearer the real one than the gap without."], "caution": "Some of these results are doubtful; see the notes after them.", "structure": {"cell": {"a": 6.267, "c": 11.75}, "sites": [["Cu", "2a", 0, 0, 0], ["Al", "2c", 0, 0.5, 0.25], ["At", "8g", 0.2555, 0.2569, 0.1228]], "relaxed_in": "r²SCAN+rVV10", "starting_structure": "a guess, made by putting other elements into another crystal's structure, with its cell estimated from like compounds, by learned potentials and a fit to DFT's volumes"}, "values": {"refractive_index_at_long_wavelengths": 2.36, "electronic_permittivity": 5.56, "refractive_index_at_589_nm": 2.66, "refractive_index_at_589_nm_by_polarisation": {"across c": 2.64, "along c": 2.71}, "birefringence_at_long_wavelengths": 0.032, "birefringence_at_589_nm": 0.066, "abbe_number": null, "onset_of_direct_absorption_at_1_per_μm_eV": 2.02, "onset_above_band_gap_eV": 0.07, "onset_of_direct_absorption_at_10_per_μm_eV": 2.92, "direct_absorption_at_589_nm_per_μm": 2.4, "efficiency_of_an_ideal_solar_cell_0.5_μm_thick_by_direct_absorption_percent": 21.8}, "ground_state": {"method": "r²SCAN+rVV10", "program": "dft", "energy_above_hull_meV_per_atom": 0, "magnetic_order": "none"}, "notes_on_the_results": {"notes": ["Every transition is moved up by 0.60 eV, which without the coupling would make the least direct gap 2.61 eV, as in HSE06. The coupling narrows r²SCAN's least direct gap by 0.66 eV, to 1.35 eV, which the shift makes 1.95 eV. It narrows r²SCAN's band gap by 0.66 eV, and the same change turns the 2.61 eV in HSE06 into 1.95 eV.", "The polarisations' onsets lie close together: their spread, from where one reaches 1 per μm to where all do, is 0.04 eV.", "Up to 9 eV, the mean ε₂, smoothed by 0.1 eV, has peaks of 3.0 at 3.2 eV, 6.0 at 4.8 eV and 7.2 at 6.4 eV.", "Light of 589 nm lies above the direct gap, so the index there is the real part of a complex one, which we haven't tested and which can change fast with the wavelength. The mean index rises by 0.0887 from 656 to 486 nm, for an Abbe number of 18.7, which doesn't count, since the crystal absorbs at or near those wavelengths.", "Sunlight (AM1.5G) offers 15.8 mA/cm² above the band gap of 1.95 eV, of which a film 500 nm thick on a mirror, with no reflection at its front, absorbs 14.4. With only the radiative loss of a perfect absorber with that gap, a film's efficiency would be 21.8%.", "Without the coupling, by the same functional and shift, absorption would reach 1 per μm at 2.65 eV, which is 0.04 eV above its band gap of 2.61 eV; the index at 589 nm would be 2.43; a film's efficiency would be 9.4%.", "HSE06's own gap with the coupling is 1.72 eV, where this spectrum takes 1.95."]}, "run_times": {"this_property": ["r²SCAN single point, 2 runs (6 atoms): 13 s (36 k-points) and 34 s (200 k-points) on 4 vCPUs (Intel Xeon).", "r²SCAN single point with band energies, 2 runs (6 atoms, 36 k-points): 14 s (bands at 3 k-points) and 51 s (bands at 62 k-points) on 4 vCPUs (Intel Xeon).", "HSE06 single point with band energies (6 atoms, 4×4×4 k-mesh, bands at 1 k-point): 46 s on 16 vCPUs (Intel Xeon).", "r²SCAN+SOC single point with band energies (6 atoms, 36 k-points, with a search for the band edges over many further k-points): 1.9 min on 16 vCPUs (Intel Xeon).", "r²SCAN+SOC single point with independent-particle optics (6 atoms, 5×5×5 k-mesh, 15×15×15 k-mesh for the optics, 80 empty bands): 25 min on 16 vCPUs (AMD EPYC).", "r²SCAN single point with independent-particle optics (6 atoms, 5×5×5 k-mesh, 15×15×15 k-mesh for the optics, 40 empty bands): 2.2 min on 16 vCPUs (AMD EPYC).", "r²SCAN single point with independent-particle optics (6 atoms, 75 k-points, 40 empty bands, k·p interpolation between the k-points): 2.9 min on 4 vCPUs (Intel Xeon).", "Together these used 8.3 vCPU-hours."]}}